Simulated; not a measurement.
{"formula": "LaPt3Ga4", "space_group": "P4/mmm", "property": "electric field gradients and quadrupole couplings", "method": {"name": "r²SCAN", "program": "our DFT code", "known_error": "These runs use's own PAW data, which differ from the ground state's."}, "notes": ["The gradients are for atoms at rest. Vzz is the tensor's principal value of largest size. A coupling is the size of eQVzz/h, for the isotope's tabulated quadrupole moment Q (Stone, IAEA, INDC(NDS)-0833, 2021). A site's number counts its element's sites in the structure's order.", "Spin–orbit coupling is left out, which can move the gradients at and beside Pt. In our tests it moved some heavy elements' by next to nothing, and Bi's in Bi₂Se₃ by over half."], "caution": "Some of these results are doubtful; see the notes after them.", "values": {"sites": {"La": {"Vzz_1e21_V_per_m2": 12.6, "asymmetry": 0.0, "isotope": "139La", "quadrupole_coupling_size_MHz": 62.7, "highest_NQR_line_MHz": 13.4}, "Pt1": {"Vzz_1e21_V_per_m2": 7.2, "asymmetry": 0.0, "Vzz_axis": "along c"}, "Pt2": {"Vzz_1e21_V_per_m2": -9.75, "asymmetry": 0.0, "Vzz_axis": "along c (towards a neighbouring Pt)"}, "Ga": {"Vzz_1e21_V_per_m2": -1.8, "asymmetry": 0.45, "isotope": "69Ga", "quadrupole_coupling_size_MHz": 7.45, "highest_NQR_line_MHz": 3.85}}}, "structure": {"cell": {"a": 4.243, "c": 8.409}, "sites": [["La", "1a", 0, 0, 0], ["Pt", "1b", 0, 0, 0.5], ["Pt", "2h", 0.5, 0.5, 0.1617], ["Ga", "4i", 0, 0.5, 0.3279]], "relaxed_in": "r²SCAN", "starting_structure": "a calculated one from the Alexandria database"}, "ground_state": {"method": "r²SCAN", "program": "our DFT code", "energy_above_hull_meV_per_atom": 31, "magnetic_order": "none"}, "repeats": [{"of": "a calculation of field gradients", "report": ["Electric field gradients at Pt, by VASP in r²SCAN, for the crystal at rest. Vzz is the tensor's principal value of largest size, in 10²¹ V/m², and η its asymmetry. Every atom is held where it was in our DFT code's calculation of the field gradients.", "Pt1: Vzz = +8.57 along c and η = 0.", "Pt2: Vzz = −9.42 along c (towards a neighbouring Pt) and η = 0.", "Of these sites Pt2 counts, since its gradient is the largest.", "Vzz at other sites: La +12.0, Ga −1.61.", "Spin–orbit coupling is left out, which can move the gradients at and beside Pt.", "The number of sites follows from the structure, which the repeat holds, so it isn't checked.", "In our repeats of about 150 crystals, VASP's gradients of over 10²¹ V/m² at Os to Hg differed in size from those of our DFT code by a median 19%, and were the larger four times in five."]}], "notes_on_the_results": {"notes": ["By Löwdin's projections in our DFT code, Pt1's d orbitals hold 8.98 electrons, and dxy + dx²−y² − (dxz + dyz)/2 − dz² is −0.03, with z along the axis of Vzz; Pt2's d orbitals hold 9.02 electrons, and dxy + dx²−y² − (dxz + dyz)/2 − dz² is −0.05, with z along the axis of Vzz. These counts move charge from anions to cations, so they compare only between sites with like neighbours, and to about 0.03 electron. A positive imbalance makes Vzz more positive, but uneven p orbitals, which aren't counted, often outweigh it.", "The gradient at Pt1 and Pt2 is what is left of large parts that cancel.", "At La and Ga, a coarser mesh of k-points may change the gradient by up to a quarter, or by 0.04 × 10²¹ V/m² where it is small.", "We haven't compared a gradient at Pt1 and Pt2 with measurement, so the known error doesn't cover it."]}, "run_times": {"this_property": ["Our DFT code, r²SCAN single point with electric field gradients (8 atoms, 2,700 k-points): 43 s on 4 vCPUs (Intel Xeon).", "Our DFT code, r²SCAN single point with electric field gradients on a coarser k-mesh as a check (8 atoms, 1,210 k-points): 57 s on 4 vCPUs (Intel Xeon).", "Our DFT code, r²SCAN single point (8 atoms, 576 k-points): 18 s on 4 vCPUs (AMD EPYC).", "Together these used 7.9 vCPU-minutes."]}}